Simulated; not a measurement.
{"formula": "MnTa3Se8", "space_group": "Imm2", "property": "band gap", "method": {"name": "HSE06, without phonons or spin–orbit coupling", "program": "dft", "known_error": "In our tests HSE06 left no gap in two magnets that are measured to have one of about 1 eV or more."}, "notes": ["The calculation keeps the crystal's symmetry, so it could miss a gap that needs orbitals or charges to order, or atoms to pair.", "Spin–orbit coupling, which is left out, can open a gap in a partly filled 4d or 5d shell.", "The remaining notes are on the crystal's structure and ground state.", "Without a U, r²SCAN+rVV10 can turn an insulating sulfide or selenide with moments into a metal, as r²SCAN did GaV₄S₈ in our tests, though most such metals had no gap in HSE06 either.", "r²SCAN+rVV10 can give a metal moments that are too large, or that the real one lacks, and can choose the wrong order."], "caution": "The crystal's structure or ground state is in some doubt; see the notes after the results.", "structure": {"cell": {"a": 3.446, "b": 25.531, "c": 5.936}, "sites": [["Mn", "2a", 0, 0, 0], ["Ta", "2b", 0, 0.5, 0.0188], ["Ta", "4d", 0, 0.2502, 0.0154], ["Se", "4d", 0, 0.0628, 0.3367], ["Se", "4d", 0, 0.1843, 0.6818], ["Se", "4d", 0, 0.315, 0.6812], ["Se", "4d", 0, 0.438, 0.3556]], "relaxed_in": "r²SCAN+rVV10", "starting_structure": "a calculated one, made by putting other elements into a structure from the Materials Project or the Crystallography Open Database and relaxing it with the learned potential PET-OMat"}, "values": {"band_gap_eV": 0.0}, "ground_state": {"method": "r²SCAN+rVV10", "program": "dft", "energy_above_hull_meV_per_atom": 47, "band_gap_eV": 0.0, "band_gap_with_spin_orbit_eV": 0.0, "magnetic_order": "ferrimagnetic"}, "notes_on_the_results": {"notes": ["Neither spin has a gap at the Fermi level in HSE06.", "The remaining notes are on the crystal's structure and ground state.", "In its magnetic order, a distortion shifts atoms by up to 0.01 Å, which is averaged out in the structure that is given."]}, "run_times": {"this_property": ["HSE06 single point with band energies, 2 runs (24 atoms, 36 k-points, bands at 9 k-points, spin-polarised): 7.0 to 7.2 min each on 32 vCPUs (Intel Xeon).", "PBEsol+U single point, 6 runs (24 atoms, 9 k-points, spin-polarised): 39 to 73 s each on 4 vCPUs (Intel Xeon), summing to 5.6 min.", "PBEsol+U search for the lowest filling of the orbitals (24 atoms, 9 k-points, spin-polarised, light settings): 15 min on 4 vCPUs (Intel Xeon).", "Together these used 8.9 vCPU-hours."]}}